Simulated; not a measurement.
{"formula": "FeAuO", "space_group": "Cm", "property": "Bader charges", "method": {"name": "r²SCAN, with Bader's analysis of the density", "program": "our DFT code", "known_error": "In our tests on over 100 crystals, our DFT code's and VASP's mean charges of an element differed by 0.01 e in the median, and by about 0.3 e at most, in perchlorates, where our DFT code's match a calculation with all the electrons."}, "notes": ["Sites are numbered by element in the order of the structure's list, and are given only where an element's atoms differ by 0.05 e or more.", "A Bader charge is not an oxidation state: in a salt it's usually smaller, and in an alloy it also counts how the atoms share the space.", "Our own script averages the atoms' charges, and gives any maximum of the density on a bond between two like atoms of a non-metal or metalloid to those atoms.", "Electrons between the atoms, as in an electride, count as an atom's unless the density has a maximum there.", "The values leave out spin–orbit coupling.", "The remaining notes are on the crystal's structure and ground state.", "Without a U, r²SCAN can turn an insulating oxide or halide with moments into a metal.", "r²SCAN can give a metal moments that are too large, or that the real one lacks, and can choose the wrong order.", "r²SCAN puts the magnetic metals Cr, Fe and Co too low in energy beside many of their compounds, so this crystal's energy above the hull may be too high."], "caution": "The crystal's structure or ground state is in some doubt; see the notes after the results.", "structure": {"cell": {"a": 22.045, "b": 2.975, "c": 5.176, "beta": 93.99}, "sites": [["Fe", "2a", 0.0042, 0, 0.4961], ["Fe", "2a", 0.3666, 0, 0.5966], ["Fe", "2a", 0.5, 0, 0], ["Fe", "2a", 0.8668, 0, 0.129], ["Au", "2a", 0.165, 0, 0.2212], ["Au", "2a", 0.2732, 0, 0.9195], ["Au", "2a", 0.6653, 0, 0.7239], ["Au", "2a", 0.7712, 0, 0.4218], ["O", "2a", 0.0351, 0, 0.1788], ["O", "2a", 0.4141, 0, 0.952], ["O", "2a", 0.5333, 0, 0.6869], ["O", "2a", 0.9188, 0, 0.4673]], "relaxed_in": "r²SCAN", "starting_structure": "a calculated one from the Alexandria database"}, "values": {"mean_charges_e": {"Fe": 1.38, "Au": -0.16, "O": -1.22}, "charges_of_unlike_sites_e": {"Fe1": 1.57, "Fe2": 1.19, "Fe3": 1.57, "Fe4": 1.18, "Au1": -0.03, "Au2": -0.28, "Au3": -0.03, "Au4": -0.29, "O1": -1.18, "O2": -1.28, "O3": -1.17, "O4": -1.25}, "mean_basin_volumes_Å3": {"Fe": 9.7, "Au": 20.3, "O": 12.3}}, "ground_state": {"method": "r²SCAN", "program": "our DFT code", "energy_above_hull_meV_per_atom": 202, "magnetic_order": "ferrimagnetic"}, "notes_on_the_results": {"notes": ["The remaining notes are on the crystal's structure and ground state.", "The crystal's relaxation began in space group Cm with 6 atoms in the primitive cell, and didn't keep that symmetry."]}, "run_times": {"this_property": ["Our DFT code, r²SCAN single point with Bader charges (24 atoms, 256 k-points, spin-polarised): 7.0 min on 16 vCPUs (AMD EPYC)."]}}